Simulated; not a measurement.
{"material": "Ga on GaN(000-1)", "family": "contacts to nitride semiconductors", "design": {"semiconductor": "GaN", "face": "(000-1)", "contact": "Ga"}, "name": "Ga on GaN(000-1)", "semiconductor": "GaN", "semiconductor_face": "(000-1)", "contact": "Ga", "contact_structure": "α-gallium", "contact_space_group": "Cmce", "spin": "none, so any magnetic order is left out", "terminating_element": null, "segregated_element": null, "method": "Periodic cells of alternating semiconductor and contact, each with two interfaces and its own orientation of the contact, which takes the strain. The learned potential PET-MAD chose each cell's endings and arrangement. Our DFT code then relaxed all but the semiconductor's middle in r²SCAN (PAW, 480 eV). A barrier joins r²SCAN's Fermi level to the bulk's HSE06 band edges through the electrostatic potential in that middle, with spin–orbit coupling in the valence edge. It is the named face's, and the interface energy is the mean of that face's and the opposite one's. The interface energy is against the bulk semiconductor and the strained contact, whose strain energy is the learned potential's, at the chemical potentials given, which are in the middle of any range that is left free, and against the pure element for any added atoms. That with no reservoir has each cell at the potentials that favour it least, of those that the two crystals allow. A relaxation has settled once its forces are under 0.12 eV/Å and the next step promises under 0.03 eV, or once they are under 0.35 eV/Å and two steps have gained under 0.03 eV.", "check_against_measurements": {"summary": "This method failed its comparison with measurements on such contacts. Against published electron barriers of 13 contacts on GaN and AlN, it was 1.16 eV off (root mean square), though studies of n-type and p-type layers differ by more than that among themselves. Within one study, the difference between two contacts was 1.00 eV off, which is worse than the 0.42 eV of predicting none. AlGaN₂, BN, most compounds and interface energies are unchecked. That comparison came before the search was made to favour stoichiometric faces, and a rerun of most of its cases was still worse than predicting none. The calculated gaps of GaN and AlN are 3.15 and 5.61 eV, against a measured 3.43 (Liu et al., MRS Proceedings) and 6.02 (Physical Review B 82, 075208, 2010). So these values are this method's, and aren't known to be a real contact's.", "properties": {}}, "notes": ["on this polar face the barrier is rough, as the potential's slope in the semiconductor's middle is followed in a straight line to the face", "every interface is clean and at 0 K; the search lets the outer 3 to 4 Å of each crystal mix, which for a reactive metal can take up most or all of the contact, as that may be only 11 Å thick", "the search is short and can miss the lowest arrangement, and the barriers have no image lowering or band bending", "the k-mesh is shifted to leave out the zone's centre, so states at a band's very edge aren't sampled; a negative barrier means that the Fermi level lies in the band, and its size is rough", "VASP supplied the band edges' small steps from the k-mesh to the true extrema, and the spin–orbit shift", "in choosing the cells, any more or less N than a stoichiometric face has was priced at whichever end of the semiconductor's range of chemical potentials favours it least", "the search could add or remove outer atoms, so the element that meets the contact needn't be the one that usually ends this face"], "caution": "Some of these results are doubtful; see the notes after them.", "electron_barrier_eV": 1.04, "hole_barrier_eV": 2.11, "hse06_band_gap_eV": 3.15, "interface_energy_J_per_m2": 0.93, "interface_energy_with_no_reservoir_J_per_m2": 0.93, "values_are": "means over the cells", "cells_without_a_result": 0, "barrier_standard_error_eV": 0.14, "barrier_standard_error_is": "from the 0.27 eV by which such a contact's cells usually scatter", "chemical_potentials_against_the_elements_eV": {"Ga": 0.0, "N": -1.31}, "cells": [{"contact_face": "(100)", "contact_strains_percent": [-3.8, -6.8], "area_angstrom2": 61.6, "formula": "Ga107N63", "electron_barrier_eV": 1.18, "hole_barrier_eV": 1.97, "interface_energy_J_per_m2": 0.95, "rough_electron_barrier_at_the_opposite_face_eV": 1.06, "k_mesh": [4, 4, 1], "largest_force_eV_per_angstrom": 0.075, "relaxation_settled": true, "thickest_mixed_layer_angstrom": 0.0, "contact_atoms": 44, "contact_atoms_over_3.6_angstrom_from_the_semiconductors": 29, "structure_from_the_learned_potential": {"lattice_angstrom": [[6.377, 5.523, 0.0], [-7.971, 2.761, 0.0], [2.175, -2.339, 36.822]], "species": ["Ga", "Ga", "Ga", "Ga", "Ga", "Ga", "Ga", "Ga", "Ga", "Ga", "Ga", "Ga", "Ga", "Ga", "Ga", "Ga", "Ga", "Ga", "Ga", "Ga", "Ga", "Ga", "Ga", "N", "N", "N", "N", "N", "N", "N", "Ga", "Ga", "Ga", "Ga", "Ga", "Ga", "Ga", "N", "N", "N", "N", "N", "N", "N", "Ga", "Ga", "Ga", "Ga", "Ga", "Ga", "Ga", "N", "N", "N", "N", "N", "N", "N", "Ga", "Ga", "Ga", "Ga", "Ga", "Ga", "Ga", "N", "N", "N", "N", "N", "N", "N", "Ga", "Ga", "Ga", "Ga", "Ga", "Ga", "Ga", "N", "N", "N", "N", "N", "N", "N", "Ga", "Ga", "Ga", "Ga", "Ga", "Ga", "Ga", "N", "N", "N", "N", "N", "N", "N", "Ga", "Ga", "Ga", "Ga", "Ga", "Ga", "Ga", "N", "N", "N", "N", "N", "N", "N", "Ga", "Ga", "Ga", "Ga", "Ga", "Ga", "Ga", "N", "N", "N", "N", "N", "N", "N", "Ga", "Ga", "Ga", "Ga", "Ga", "Ga", "Ga", "N", "N", "N", "N", "N", "N", "N", "Ga", "Ga", "Ga", "Ga", "Ga", "Ga", "Ga", "Ga", "Ga", "Ga", "Ga", "Ga", "Ga", "Ga", "Ga", "Ga", "Ga", "Ga", "Ga", "Ga", "Ga", "Ga", "Ga", "Ga", "Ga", "Ga", "Ga", "Ga"], "cartesian_positions_angstrom": [[-2.606, 3.555, -15.495], [-2.52, 5.975, -15.63], [-5.048, 3.047, -15.511], [1.458, 4.664, -15.427], [-0.134, 6.653, -15.564], [3.942, 5.195, -15.475], [-0.963, 1.604, -15.418], [-6.501, 5.018, -15.684], [-3.648, 6.38, -13.186], [-1.416, 3.209, -13.26], [2.676, 5.541, -13.226], [-5.274, 4.561, -13.146], [0.262, 1.368, -13.082], [0.189, 5.062, -13.246], [-3.844, 2.465, -13.211], [-1.275, 7.089, -13.152], [-4.762, 2.796, -10.723], [0.018, 5.539, -10.695], [-1.605, 2.752, -10.713], [-3.188, 5.551, -10.674], [3.179, 5.49, -10.701], [0.01, 0.002, -10.668], [1.578, 2.706, -10.715], [1.606, 6.465, -10.077], [0.007, 3.673, -10.091], [-3.169, 3.711, -10.058], [-1.608, 0.905, -10.086], [-1.585, 6.443, -10.043], [3.156, 3.658, -10.051], [-6.366, 3.653, -10.02], [1.596, 6.45, -8.096], [-3.184, 3.687, -8.084], [-1.599, 0.913, -8.092], [-1.591, 6.44, -8.068], [0.005, 3.675, -8.1], [-6.369, 3.671, -8.062], [3.178, 3.672, -8.076], [1.589, 2.753, -7.464], [3.184, 5.518, -7.478], [-1.592, 2.756, -7.483], [0.006, 5.516, -7.477], [6.372, 5.521, -7.466], [-4.771, 2.759, -7.462], [-3.19, 5.524, -7.466], [-4.778, 2.759, -5.498], [-3.188, 5.522, -5.499], [-1.591, 2.76, -5.509], [0.004, 5.52, -5.506], [-0.002, 0.0, -5.499], [1.593, 2.761, -5.499], [3.188, 5.522, -5.506], [-6.376, 3.68, -4.88], [3.188, 3.681, -4.88], [-3.184, 3.68, -4.88], [-1.592, 6.441, -4.881], [-1.597, 0.92, -4.881], [-0.001, 3.68, -4.879], [1.595, 6.44, -4.879], [-6.377, 3.682, -2.917], [3.188, 3.682, -2.917], [-3.188, 3.682, -2.917], [-1.594, 6.443, -2.917], [-1.594, 0.92, -2.917], [0.0, 3.682, -2.917], [1.594, 6.443, -2.917], [-4.783, 2.761, -2.277], [-3.188, 5.522, -2.277], [-1.594, 2.761, -2.277], [0.0, 5.522, -2.277], [0.0, 0.0, -2.277], [1.594, 2.761, -2.277], [3.188, 5.522, -2.277], [-4.783, 2.761, -0.32], [-3.188, 5.522, -0.32], [-1.594, 2.761, -0.32], [0.0, 5.522, -0.32], [0.0, 0.0, -0.32], [1.594, 2.761, -0.32], [3.188, 5.522, -0.32], [-6.377, 3.682, 0.32], [3.188, 3.682, 0.32], [-3.188, 3.682, 0.32], [-1.594, 6.443, 0.32], [-1.594, 0.92, 0.32], [0.0, 3.682, 0.32], [1.594, 6.443, 0.32], [-6.377, 3.682, 2.277], [3.188, 3.682, 2.277], [-3.188, 3.682, 2.277], [-1.594, 6.443, 2.277], [-1.594, 0.92, 2.277], [0.0, 3.682, 2.277], [1.594, 6.443, 2.277], [-4.783, 2.761, 2.917], [-3.188, 5.522, 2.917], [-1.594, 2.761, 2.917], [0.0, 5.522, 2.917], [0.0, 0.0, 2.917], [1.594, 2.761, 2.917], [3.188, 5.522, 2.917], [-4.78, 2.76, 4.865], [-3.188, 5.526, 4.864], [-1.594, 2.763, 4.864], [0.002, 5.525, 4.864], [-0.003, 0.002, 4.865], [1.597, 2.767, 4.866], [3.189, 5.526, 4.863], [-6.377, 3.682, 5.495], [3.193, 3.688, 5.515], [-3.188, 3.685, 5.509], [-1.593, 6.443, 5.51], [-1.599, 0.923, 5.516], [-0.003, 3.684, 5.508], [1.596, 6.44, 5.518], [-6.376, 3.682, 7.432], [-1.59, 6.441, 7.454], [-3.185, 3.69, 7.453], [-0.009, 3.686, 7.453], [1.6, 6.434, 7.467], [3.198, 3.699, 7.464], [-1.609, 0.925, 7.466], [-4.782, 2.762, 8.078], [1.595, 2.764, 8.06], [6.374, 5.526, 8.076], [-3.184, 5.528, 8.114], [-0.0, 5.522, 8.119], [-1.6, 2.765, 8.116], [3.187, 5.528, 8.158], [1.597, 2.76, 9.983], [-4.783, 2.77, 10.008], [6.382, 5.531, 10.005], [-3.179, 5.537, 10.063], [0.001, 5.518, 10.072], [-1.604, 2.765, 10.067], [3.185, 5.531, 10.14], [-6.374, 3.69, 10.638], [3.174, 3.666, 10.691], [-1.59, 6.466, 10.701], [0.012, 3.667, 10.674], [-3.198, 3.684, 10.701], [1.575, 6.469, 10.729], [-1.572, 0.922, 10.721], [-6.358, 3.684, 12.654], [3.015, 3.267, 12.61], [1.261, 6.832, 12.645], [-3.539, 3.804, 12.643], [-1.385, 6.737, 12.649], [0.178, 3.303, 12.598], [-1.127, 1.004, 12.645], [-1.512, 4.53, 14.066], [1.594, 4.818, 14.158], [-3.063, 1.733, 14.165], [4.527, 4.529, 14.205], [1.828, 1.405, 15.284], [-4.126, 4.812, 16.958], [-0.603, 3.892, 16.44], [-4.346, 2.367, 16.335], [-0.429, 1.393, 16.679], [3.672, 5.828, 16.425], [-0.417, 7.569, 16.764], [1.997, 3.918, 16.475], [-2.181, 6.049, 16.094], [0.817, 7.071, 19.017], [4.738, 5.859, 18.946], [0.815, 4.652, 18.752], [-3.118, 6.188, 18.99], [2.382, 2.69, 19.053], [-1.638, 4.185, 18.966], [0.851, 0.806, 18.99], [-3.175, 2.307, 18.723]]}, "structure_relaxed_in_r2scan": {"lattice_angstrom": [[6.377, 5.523, 0.0], [-7.971, 2.761, 0.0], [2.326, -2.459, 37.015]], "species": ["Ga", "Ga", "Ga", "Ga", "Ga", "Ga", "Ga", "Ga", "Ga", "Ga", "Ga", "Ga", "Ga", "Ga", "Ga", "Ga", "Ga", "Ga", "Ga", "Ga", "Ga", "Ga", "Ga", "N", "N", "N", "N", "N", "N", "N", "Ga", "Ga", "Ga", "Ga", "Ga", "Ga", "Ga", "N", "N", "N", "N", "N", "N", "N", "Ga", "Ga", "Ga", "Ga", "Ga", "Ga", "Ga", "N", "N", "N", "N", "N", "N", "N", "Ga", "Ga", "Ga", "Ga", "Ga", "Ga", "Ga", "N", "N", "N", "N", "N", "N", "N", "Ga", "Ga", "Ga", "Ga", "Ga", "Ga", "Ga", "N", "N", "N", "N", "N", "N", "N", "Ga", "Ga", "Ga", "Ga", "Ga", "Ga", "Ga", "N", "N", "N", "N", "N", "N", "N", "Ga", "Ga", "Ga", "Ga", "Ga", "Ga", "Ga", "N", "N", "N", "N", "N", "N", "N", "Ga", "Ga", "Ga", "Ga", "Ga", "Ga", "Ga", "N", "N", "N", "N", "N", "N", "N", "Ga", "Ga", "Ga", "Ga", "Ga", "Ga", "Ga", "N", "N", "N", "N", "N", "N", "N", "Ga", "Ga", "Ga", "Ga", "Ga", "Ga", "Ga", "Ga", "Ga", "Ga", "Ga", "Ga", "Ga", "Ga", "Ga", "Ga", "Ga", "Ga", "Ga", "Ga", "Ga", "Ga", "Ga", "Ga", "Ga", "Ga", "Ga", "Ga"], "cartesian_positions_angstrom": [[-2.578, 3.637, -15.528], [-2.755, 6.082, -15.577], [-5.04, 3.02, -15.542], [1.244, 4.67, -15.398], [-0.277, 6.729, -15.65], [3.708, 5.334, -15.594], [-1.025, 1.594, -15.344], [-6.528, 5.034, -15.742], [-3.751, 6.441, -13.052], [-1.525, 3.29, -13.25], [2.558, 5.608, -13.234], [-5.352, 4.651, -13.296], [0.218, 1.497, -13.005], [0.04, 5.229, -13.234], [-3.961, 2.53, -13.178], [-1.452, 7.258, -13.282], [-4.729, 2.767, -10.748], [0.054, 5.516, -10.72], [-1.582, 2.754, -10.74], [-3.166, 5.55, -10.732], [3.197, 5.468, -10.737], [0.029, -0.01, -10.694], [1.602, 2.694, -10.713], [1.633, 6.443, -10.049], [0.03, 3.657, -10.066], [-3.149, 3.707, -10.052], [-1.591, 0.897, -10.084], [-1.552, 6.435, -10.048], [3.17, 3.646, -10.025], [-6.338, 3.633, -10.027], [1.616, 6.434, -8.102], [-3.168, 3.681, -8.104], [-1.585, 0.905, -8.111], [-1.572, 6.43, -8.094], [0.021, 3.665, -8.106], [-6.352, 3.658, -8.08], [3.194, 3.663, -8.084], [1.603, 2.74, -7.448], [3.205, 5.508, -7.457], [-1.578, 2.746, -7.47], [0.021, 5.506, -7.461], [6.387, 5.511, -7.462], [-4.755, 2.749, -7.45], [-3.171, 5.516, -7.454], [-4.769, 2.753, -5.503], [-3.178, 5.516, -5.505], [-1.584, 2.753, -5.513], [0.011, 5.514, -5.508], [0.006, -0.007, -5.508], [1.6, 2.752, -5.501], [3.198, 5.516, -5.507], [-6.368, 3.672, -4.868], [3.196, 3.675, -4.868], [-3.176, 3.676, -4.868], [-1.584, 6.437, -4.869], [-1.586, 0.915, -4.869], [0.006, 3.675, -4.868], [1.603, 6.435, -4.868], [-6.377, 3.682, -2.917], [3.188, 3.682, -2.917], [-3.188, 3.682, -2.917], [-1.594, 6.443, -2.917], [-1.594, 0.92, -2.917], [0.0, 3.682, -2.917], [1.594, 6.443, -2.917], [-4.783, 2.761, -2.277], [-3.188, 5.522, -2.277], [-1.594, 2.761, -2.277], [0.0, 5.522, -2.277], [0.0, 0.0, -2.277], [1.594, 2.761, -2.277], [3.188, 5.522, -2.277], [-4.783, 2.761, -0.32], [-3.188, 5.522, -0.32], [-1.594, 2.761, -0.32], [0.0, 5.522, -0.32], [0.0, 0.0, -0.32], [1.594, 2.761, -0.32], [3.188, 5.522, -0.32], [-6.377, 3.682, 0.32], [3.188, 3.682, 0.32], [-3.188, 3.682, 0.32], [-1.594, 6.443, 0.32], [-1.594, 0.92, 0.32], [0.0, 3.682, 0.32], [1.594, 6.443, 0.32], [-6.377, 3.682, 2.277], [3.188, 3.682, 2.277], [-3.188, 3.682, 2.277], [-1.594, 6.443, 2.277], [-1.594, 0.92, 2.277], [0.0, 3.682, 2.277], [1.594, 6.443, 2.277], [-4.783, 2.761, 2.917], [-3.188, 5.522, 2.917], [-1.594, 2.761, 2.917], [0.0, 5.522, 2.917], [0.0, 0.0, 2.917], [1.594, 2.761, 2.917], [3.188, 5.522, 2.917], [-4.783, 2.758, 4.872], [-3.19, 5.525, 4.87], [-1.598, 2.762, 4.87], [-0.002, 5.523, 4.87], [-0.007, 0.001, 4.872], [1.594, 2.767, 4.873], [3.185, 5.524, 4.869], [-6.379, 3.682, 5.486], [3.191, 3.688, 5.509], [-3.19, 3.686, 5.503], [-1.595, 6.442, 5.504], [-1.603, 0.924, 5.508], [-0.006, 3.684, 5.503], [1.592, 6.438, 5.51], [-6.38, 3.683, 7.433], [-1.596, 6.438, 7.459], [-3.188, 3.69, 7.458], [-0.014, 3.687, 7.457], [1.594, 6.43, 7.469], [3.195, 3.699, 7.468], [-1.617, 0.925, 7.466], [-4.785, 2.76, 8.056], [1.591, 2.767, 8.044], [6.368, 5.527, 8.052], [-3.19, 5.527, 8.108], [-0.005, 5.521, 8.113], [-1.604, 2.764, 8.107], [3.182, 5.527, 8.149], [1.591, 2.761, 9.977], [-4.786, 2.769, 9.994], [6.376, 5.53, 9.987], [-3.186, 5.539, 10.075], [-0.006, 5.515, 10.083], [-1.612, 2.763, 10.073], [3.18, 5.528, 10.148], [-6.378, 3.688, 10.583], [3.163, 3.667, 10.691], [-1.593, 6.472, 10.682], [0.006, 3.663, 10.672], [-3.207, 3.685, 10.686], [1.572, 6.473, 10.716], [-1.575, 0.917, 10.708], [-6.344, 3.705, 12.607], [2.977, 3.266, 12.626], [1.292, 6.828, 12.644], [-3.556, 3.788, 12.637], [-1.369, 6.781, 12.635], [0.152, 3.244, 12.598], [-1.13, 0.956, 12.642], [-1.555, 4.577, 14.024], [1.434, 4.822, 14.208], [-3.077, 1.747, 14.185], [4.505, 4.519, 14.197], [1.816, 1.335, 15.284], [-4.208, 4.968, 16.891], [-0.645, 3.903, 16.442], [-4.228, 2.497, 16.36], [-0.359, 1.318, 16.756], [3.7, 5.858, 16.502], [-0.249, 7.487, 16.903], [1.961, 4.032, 16.572], [-2.149, 6.152, 16.109], [0.8, 7.036, 19.28], [4.804, 5.838, 19.08], [0.847, 4.608, 18.876], [-3.116, 6.14, 18.973], [2.438, 2.657, 19.201], [-1.596, 4.124, 19.16], [0.897, 0.78, 19.095], [-3.193, 2.27, 18.792]]}}, {"contact_face": "(001)", "contact_strains_percent": [-3.8, -5.6], "area_angstrom2": 61.6, "formula": "Ga113N63", "electron_barrier_eV": 1.01, "hole_barrier_eV": 2.15, "interface_energy_J_per_m2": 1.11, "rough_electron_barrier_at_the_opposite_face_eV": 0.84, "k_mesh": [4, 4, 1], "largest_force_eV_per_angstrom": 0.075, "relaxation_settled": true, "thickest_mixed_layer_angstrom": 0.0, "contact_atoms": 51, "contact_atoms_over_3.6_angstrom_from_the_semiconductors": 37, "structure_from_the_learned_potential": {"lattice_angstrom": [[6.377, 5.523, 0.0], [-7.971, 2.761, 0.0], [-3.289, -1.219, 39.327]], "species": ["Ga", "Ga", "Ga", "Ga", "Ga", "Ga", "Ga", "Ga", "Ga", "Ga", "Ga", "Ga", "Ga", "Ga", "Ga", "Ga", "Ga", "Ga", "Ga", "N", "N", "N", "Ga", "N", "N", "N", "N", "Ga", "Ga", "Ga", "Ga", "Ga", "Ga", "Ga", "N", "N", "N", "N", "N", "N", "N", "Ga", "Ga", "Ga", "Ga", "Ga", "Ga", "Ga", "N", "N", "N", "N", "N", "N", "N", "Ga", "Ga", "Ga", "Ga", "Ga", "Ga", "Ga", "N", "N", "N", "N", "N", "N", "N", "Ga", "Ga", "Ga", "Ga", "Ga", "Ga", "Ga", "N", "N", "N", "N", "N", "N", "N", "Ga", "Ga", "Ga", "Ga", "Ga", "Ga", "Ga", "N", "N", "N", "N", "N", "N", "N", "Ga", "Ga", "Ga", "Ga", "Ga", "Ga", "Ga", "N", "N", "N", "N", "N", "N", "N", "Ga", "Ga", "Ga", "Ga", "Ga", "Ga", "Ga", "N", "N", "N", "N", "N", "N", "N", "Ga", "Ga", "Ga", "Ga", "Ga", "Ga", "Ga", "N", "N", "N", "N", "N", "N", "N", "Ga", "Ga", "Ga", "Ga", "Ga", "Ga", "Ga", "Ga", "Ga", "Ga", "Ga", "Ga", "Ga", "Ga", "Ga", "Ga", "Ga", "Ga", "Ga", "Ga", "Ga", "Ga", "Ga", "Ga", "Ga", "Ga", "Ga", "Ga", "Ga", "Ga", "Ga", "Ga", "Ga", "Ga", "Ga", "Ga", "Ga"], "cartesian_positions_angstrom": [[-0.135, 7.316, -15.778], [-3.583, 1.628, -15.374], [-1.602, 4.885, -15.255], [0.408, 1.661, -15.247], [-4.123, 4.321, -14.925], [4.682, 5.354, -14.989], [0.991, 4.14, -14.873], [-3.115, 6.124, -13.241], [-7.644, 2.738, -13.249], [-0.187, 5.773, -13.204], [-4.912, 2.423, -13.243], [2.09, 2.377, -13.195], [2.656, 5.309, -13.248], [-3.182, 5.573, -10.754], [1.638, 2.727, -10.74], [3.144, 5.498, -10.756], [-7.945, 2.764, -10.741], [-0.02, 5.53, -10.726], [-4.784, 2.731, -10.739], [-3.197, 3.706, -10.1], [0.03, 3.667, -10.086], [-1.612, 0.895, -10.1], [-1.594, 2.758, -10.338], [3.19, 3.68, -10.039], [-1.598, 6.457, -10.039], [1.584, 6.427, -10.042], [-6.36, 3.667, -10.042], [3.19, 3.679, -8.09], [-1.593, 6.44, -8.09], [-6.377, 3.675, -8.091], [1.595, 6.441, -8.091], [-3.218, 3.703, -8.074], [0.037, 3.691, -8.067], [-1.599, 0.878, -8.074], [-1.595, 2.757, -7.53], [0.001, 5.522, -7.463], [-1.593, 8.279, -7.462], [-4.784, 2.757, -7.463], [3.182, 5.515, -7.459], [-3.189, 5.526, -7.459], [1.603, 2.752, -7.459], [-4.782, 2.758, -5.498], [-3.187, 5.525, -5.496], [-1.594, 2.76, -5.519], [0.0, 5.523, -5.497], [0.002, -0.0, -5.497], [1.598, 2.758, -5.496], [3.187, 5.52, -5.496], [-6.375, 3.679, -4.876], [3.188, 3.68, -4.875], [-3.184, 3.679, -4.885], [-1.594, 6.443, -4.876], [-1.594, 0.923, -4.885], [-0.003, 3.678, -4.886], [1.594, 6.441, -4.876], [-6.377, 3.682, -2.917], [3.188, 3.682, -2.917], [-3.188, 3.682, -2.917], [-1.594, 6.443, -2.917], [-1.594, 0.92, -2.917], [0.0, 3.682, -2.917], [1.594, 6.443, -2.917], [-4.783, 2.761, -2.277], [-3.188, 5.522, -2.277], [-1.594, 2.761, -2.277], [0.0, 5.522, -2.277], [0.0, 0.0, -2.277], [1.594, 2.761, -2.277], [3.188, 5.522, -2.277], [-4.783, 2.761, -0.32], [-3.188, 5.522, -0.32], [-1.594, 2.761, -0.32], [0.0, 5.522, -0.32], [0.0, 0.0, -0.32], [1.594, 2.761, -0.32], [3.188, 5.522, -0.32], [-6.377, 3.682, 0.32], [3.188, 3.682, 0.32], [-3.188, 3.682, 0.32], [-1.594, 6.443, 0.32], [-1.594, 0.92, 0.32], [0.0, 3.682, 0.32], [1.594, 6.443, 0.32], [-6.377, 3.682, 2.277], [3.188, 3.682, 2.277], [-3.188, 3.682, 2.277], [-1.594, 6.443, 2.277], [-1.594, 0.92, 2.277], [0.0, 3.682, 2.277], [1.594, 6.443, 2.277], [-4.783, 2.761, 2.917], [-3.188, 5.522, 2.917], [-1.594, 2.761, 2.917], [0.0, 5.522, 2.917], [0.0, 0.0, 2.917], [1.594, 2.761, 2.917], [3.188, 5.522, 2.917], [-4.78, 2.76, 4.866], [-3.188, 5.526, 4.863], [-1.594, 2.763, 4.863], [0.0, 5.525, 4.863], [-0.006, 0.003, 4.865], [1.597, 2.769, 4.865], [3.188, 5.526, 4.863], [-6.379, 3.684, 5.491], [3.193, 3.689, 5.517], [-3.185, 3.686, 5.508], [-1.594, 6.444, 5.51], [-1.601, 0.925, 5.519], [-0.004, 3.684, 5.51], [1.594, 6.438, 5.517], [-6.381, 3.687, 7.426], [-3.179, 3.689, 7.451], [-0.009, 3.689, 7.453], [-1.594, 6.44, 7.452], [-1.613, 0.93, 7.466], [3.2, 3.697, 7.464], [1.596, 6.427, 7.464], [-4.783, 2.762, 8.05], [1.594, 2.77, 8.067], [6.368, 5.527, 8.07], [-0.008, 5.521, 8.125], [-1.593, 2.768, 8.132], [-3.184, 5.524, 8.119], [3.187, 5.525, 8.163], [-4.793, 2.765, 9.967], [1.598, 2.764, 9.99], [6.372, 5.534, 9.994], [-1.593, 2.777, 10.088], [-0.011, 5.52, 10.078], [-3.18, 5.524, 10.071], [3.184, 5.53, 10.14], [-6.377, 3.686, 10.604], [1.563, 6.469, 10.694], [-3.208, 3.674, 10.691], [0.028, 3.683, 10.731], [3.188, 3.659, 10.708], [-1.607, 6.469, 10.712], [-1.576, 0.935, 10.74], [1.383, 6.844, 12.622], [-3.653, 3.512, 12.602], [-6.378, 3.662, 12.616], [3.045, 3.241, 12.617], [-1.137, 1.0, 12.65], [-1.394, 6.845, 12.634], [0.318, 3.347, 12.659], [2.139, 5.057, 14.102], [-3.026, 5.327, 14.288], [4.659, 5.104, 14.658], [-0.355, 5.282, 14.432], [-1.725, 2.944, 14.253], [-6.319, 3.666, 15.384], [2.717, 5.456, 16.576], [-0.674, 6.708, 16.528], [-0.65, 2.269, 16.408], [-4.012, 4.65, 16.517], [-1.673, 4.346, 17.482], [1.745, 3.15, 16.996], [-4.68, 2.145, 17.025], [-1.029, -0.125, 17.221], [3.86, 3.785, 18.659], [0.044, 5.719, 18.922], [0.53, 1.538, 18.848], [-3.2, 2.755, 19.106], [-2.459, 5.127, 19.952], [1.485, 3.882, 19.689], [-5.774, 2.616, 19.516], [-1.789, 0.802, 19.743], [3.064, 5.226, 21.48], [-0.873, 6.713, 21.31], [-0.268, 2.548, 21.254], [-4.378, 3.852, 21.385], [-1.816, 4.191, 22.327], [2.069, 2.946, 22.212], [-4.864, 1.489, 22.497], [-0.778, 0.211, 22.258]]}, "structure_relaxed_in_r2scan": {"lattice_angstrom": [[6.377, 5.523, 0.0], [-7.971, 2.761, 0.0], [-3.267, -1.321, 39.46]], "species": ["Ga", "Ga", "Ga", "Ga", "Ga", "Ga", "Ga", "Ga", "Ga", "Ga", "Ga", "Ga", "Ga", "Ga", "Ga", "Ga", "Ga", "Ga", "Ga", "N", "N", "N", "Ga", "N", "N", "N", "N", "Ga", "Ga", "Ga", "Ga", "Ga", "Ga", "Ga", "N", "N", "N", "N", "N", "N", "N", "Ga", "Ga", "Ga", "Ga", "Ga", "Ga", "Ga", "N", "N", "N", "N", "N", "N", "N", "Ga", "Ga", "Ga", "Ga", "Ga", "Ga", "Ga", "N", "N", "N", "N", "N", "N", "N", "Ga", "Ga", "Ga", "Ga", "Ga", "Ga", "Ga", "N", "N", "N", "N", "N", "N", "N", "Ga", "Ga", "Ga", "Ga", "Ga", "Ga", "Ga", "N", "N", "N", "N", "N", "N", "N", "Ga", "Ga", "Ga", "Ga", "Ga", "Ga", "Ga", "N", "N", "N", "N", "N", "N", "N", "Ga", "Ga", "Ga", "Ga", "Ga", "Ga", "Ga", "N", "N", "N", "N", "N", "N", "N", "Ga", "Ga", "Ga", "Ga", "Ga", "Ga", "Ga", "N", "N", "N", "N", "N", "N", "N", "Ga", "Ga", "Ga", "Ga", "Ga", "Ga", "Ga", "Ga", "Ga", "Ga", "Ga", "Ga", "Ga", "Ga", "Ga", "Ga", "Ga", "Ga", "Ga", "Ga", "Ga", "Ga", "Ga", "Ga", "Ga", "Ga", "Ga", "Ga", "Ga", "Ga", "Ga", "Ga", "Ga", "Ga", "Ga", "Ga", "Ga"], "cartesian_positions_angstrom": [[-0.194, 7.385, -15.996], [-3.579, 1.708, -15.353], [-1.579, 4.711, -15.135], [0.29, 1.726, -15.203], [-4.24, 4.42, -14.941], [4.61, 5.313, -15.027], [1.083, 4.158, -14.867], [-3.166, 6.114, -13.243], [-7.663, 2.702, -13.284], [-0.141, 5.775, -13.215], [-4.92, 2.488, -13.255], [1.948, 2.355, -13.18], [2.674, 5.448, -13.23], [-3.182, 5.582, -10.785], [1.638, 2.724, -10.76], [3.141, 5.5, -10.773], [-7.943, 2.757, -10.773], [-0.013, 5.532, -10.749], [-4.787, 2.736, -10.77], [-3.197, 3.712, -10.09], [0.032, 3.672, -10.071], [-1.607, 0.896, -10.091], [-1.592, 2.761, -10.359], [3.19, 3.682, -10.032], [-1.593, 6.453, -10.035], [1.586, 6.436, -10.03], [-6.366, 3.664, -10.034], [3.19, 3.681, -8.106], [-1.59, 6.441, -8.107], [-6.378, 3.674, -8.107], [1.595, 6.445, -8.105], [-3.217, 3.706, -8.093], [0.037, 3.692, -8.083], [-1.597, 0.881, -8.093], [-1.595, 2.759, -7.504], [0.003, 5.522, -7.452], [-1.594, 8.279, -7.452], [-4.782, 2.762, -7.452], [3.185, 5.518, -7.45], [-3.186, 5.528, -7.45], [1.603, 2.753, -7.449], [-4.781, 2.76, -5.505], [-3.187, 5.524, -5.504], [-1.594, 2.76, -5.523], [0.0, 5.522, -5.504], [0.001, -0.001, -5.504], [1.598, 2.758, -5.503], [3.188, 5.521, -5.504], [-6.375, 3.68, -4.866], [3.19, 3.681, -4.865], [-3.184, 3.68, -4.873], [-1.593, 6.443, -4.866], [-1.594, 0.924, -4.873], [-0.002, 3.678, -4.874], [1.594, 6.442, -4.866], [-6.377, 3.682, -2.917], [3.188, 3.682, -2.917], [-3.188, 3.682, -2.917], [-1.594, 6.443, -2.917], [-1.594, 0.92, -2.917], [0.0, 3.682, -2.917], [1.594, 6.443, -2.917], [-4.783, 2.761, -2.277], [-3.188, 5.522, -2.277], [-1.594, 2.761, -2.277], [0.0, 5.522, -2.277], [0.0, 0.0, -2.277], [1.594, 2.761, -2.277], [3.188, 5.522, -2.277], [-4.783, 2.761, -0.32], [-3.188, 5.522, -0.32], [-1.594, 2.761, -0.32], [0.0, 5.522, -0.32], [0.0, 0.0, -0.32], [1.594, 2.761, -0.32], [3.188, 5.522, -0.32], [-6.377, 3.682, 0.32], [3.188, 3.682, 0.32], [-3.188, 3.682, 0.32], [-1.594, 6.443, 0.32], [-1.594, 0.92, 0.32], [0.0, 3.682, 0.32], [1.594, 6.443, 0.32], [-6.377, 3.682, 2.277], [3.188, 3.682, 2.277], [-3.188, 3.682, 2.277], [-1.594, 6.443, 2.277], [-1.594, 0.92, 2.277], [0.0, 3.682, 2.277], [1.594, 6.443, 2.277], [-4.783, 2.761, 2.917], [-3.188, 5.522, 2.917], [-1.594, 2.761, 2.917], [0.0, 5.522, 2.917], [0.0, 0.0, 2.917], [1.594, 2.761, 2.917], [3.188, 5.522, 2.917], [-4.777, 2.759, 4.874], [-3.184, 5.526, 4.87], [-1.591, 2.763, 4.868], [0.003, 5.524, 4.868], [-0.003, 0.003, 4.872], [1.599, 2.769, 4.872], [3.191, 5.525, 4.869], [-6.375, 3.686, 5.484], [3.197, 3.689, 5.509], [-3.181, 3.687, 5.501], [-1.588, 6.444, 5.502], [-1.598, 0.926, 5.512], [-0.0, 3.685, 5.505], [1.598, 6.437, 5.509], [-6.374, 3.69, 7.429], [-3.17, 3.692, 7.455], [-0.002, 3.69, 7.459], [-1.584, 6.44, 7.456], [-1.607, 0.93, 7.471], [3.208, 3.7, 7.468], [1.604, 6.427, 7.468], [-4.774, 2.763, 8.028], [1.603, 2.773, 8.051], [6.376, 5.528, 8.05], [0.003, 5.523, 8.119], [-1.586, 2.769, 8.122], [-3.176, 5.529, 8.102], [3.195, 5.528, 8.153], [-4.782, 2.769, 9.955], [1.61, 2.764, 9.987], [6.387, 5.531, 9.984], [-1.584, 2.777, 10.095], [0.01, 5.521, 10.094], [-3.166, 5.535, 10.068], [3.191, 5.527, 10.153], [-6.365, 3.685, 10.559], [1.583, 6.486, 10.688], [-3.204, 3.684, 10.66], [0.04, 3.676, 10.72], [3.198, 3.658, 10.696], [-1.585, 6.472, 10.694], [-1.561, 0.928, 10.716], [1.443, 6.902, 12.631], [-3.63, 3.597, 12.582], [-6.369, 3.677, 12.587], [3.048, 3.234, 12.626], [-1.127, 0.956, 12.636], [-1.359, 6.843, 12.633], [0.296, 3.332, 12.668], [2.178, 5.08, 14.057], [-2.996, 5.326, 14.372], [4.69, 5.054, 14.646], [-0.356, 5.246, 14.457], [-1.782, 2.869, 14.196], [-6.436, 3.627, 15.443], [2.807, 5.532, 16.546], [-0.663, 6.637, 16.607], [-0.711, 2.401, 16.406], [-4.076, 4.598, 16.535], [-1.809, 4.318, 17.671], [1.752, 3.208, 17.004], [-4.697, 2.142, 17.13], [-0.995, -0.066, 17.217], [3.895, 3.714, 18.613], [-0.008, 5.725, 19.014], [0.448, 1.582, 18.825], [-3.241, 2.641, 19.313], [-2.517, 5.071, 20.136], [1.503, 3.922, 19.712], [-5.819, 2.684, 19.557], [-1.779, 0.668, 19.884], [3.08, 5.211, 21.683], [-0.878, 6.735, 21.308], [-0.378, 2.633, 21.141], [-4.481, 3.843, 21.574], [-1.824, 4.158, 22.503], [1.959, 2.954, 22.211], [-4.887, 1.431, 22.611], [-0.712, 0.249, 22.306]]}}, {"contact_face": "(021)", "contact_strains_percent": [-4.9, -6.5], "area_angstrom2": 70.4, "formula": "Ga122N72", "electron_barrier_eV": 0.89, "hole_barrier_eV": 2.26, "interface_energy_J_per_m2": 0.84, "rough_electron_barrier_at_the_opposite_face_eV": 1.28, "k_mesh": [4, 4, 1], "largest_force_eV_per_angstrom": 0.113, "relaxation_settled": true, "thickest_mixed_layer_angstrom": 0.0, "contact_atoms": 50, "contact_atoms_over_3.6_angstrom_from_the_semiconductors": 34, "structure_from_the_learned_potential": {"lattice_angstrom": [[6.377, 5.523, 0.0], [-6.377, 5.523, 0.0], [2.619, -0.143, 37.144]], "species": ["Ga", "Ga", "Ga", "Ga", "Ga", "Ga", "Ga", "Ga", "Ga", "Ga", "Ga", "Ga", "Ga", "Ga", "Ga", "Ga", "Ga", "Ga", "Ga", "Ga", "Ga", "Ga", "N", "N", "N", "N", "Ga", "N", "N", "N", "N", "Ga", "Ga", "Ga", "Ga", "Ga", "Ga", "Ga", "Ga", "N", "N", "N", "N", "N", "N", "N", "N", "Ga", "Ga", "Ga", "Ga", "Ga", "Ga", "Ga", "Ga", "N", "N", "N", "N", "N", "N", "N", "N", "Ga", "Ga", "Ga", "Ga", "Ga", "Ga", "Ga", "Ga", "N", "N", "N", "N", "N", "N", "N", "N", "Ga", "Ga", "Ga", "Ga", "Ga", "Ga", "Ga", "Ga", "N", "N", "N", "N", "N", "N", "N", "N", "Ga", "Ga", "Ga", "Ga", "Ga", "Ga", "Ga", "Ga", "N", "N", "N", "N", "N", "N", "N", "N", "Ga", "Ga", "Ga", "Ga", "Ga", "Ga", "Ga", "Ga", "N", "N", "N", "N", "N", "N", "N", "N", "Ga", "Ga", "Ga", "Ga", "Ga", "Ga", "Ga", "Ga", "N", "N", "N", "N", "N", "N", "N", "N", "Ga", "Ga", "Ga", "Ga", "Ga", "Ga", "Ga", "Ga", "N", "N", "N", "N", "N", "N", "N", "N", "Ga", "Ga", "Ga", "Ga", "Ga", "Ga", "Ga", "Ga", "Ga", "Ga", "Ga", "Ga", "Ga", "Ga", "Ga", "Ga", "Ga", "Ga", "Ga", "Ga", "Ga", "Ga", "Ga", "Ga", "Ga", "Ga", "Ga", "Ga", "Ga", "Ga", "Ga", "Ga", "Ga", "Ga", "Ga"], "cartesian_positions_angstrom": [[-1.291, 8.305, -16.052], [0.984, 2.791, -16.189], [3.058, 8.425, -15.059], [3.497, 5.394, -13.398], [-4.866, 5.188, -14.986], [-0.766, 4.327, -14.74], [-3.352, 7.334, -14.747], [0.599, 7.178, -14.69], [-1.713, 2.326, -13.124], [-0.29, 11.106, -13.205], [0.867, 5.338, -12.987], [-1.517, 8.587, -13.331], [0.96, 2.687, -13.407], [-2.748, 5.257, -13.285], [1.341, 8.959, -13.013], [3.179, 5.528, -10.721], [-0.007, 11.025, -10.708], [-3.154, 5.491, -10.737], [1.559, 2.748, -10.743], [-1.585, 8.271, -10.754], [1.596, 8.311, -10.627], [-1.615, 2.744, -10.679], [4.772, 6.418, -10.033], [-4.76, 6.426, -10.111], [3.165, 3.662, -10.124], [-0.027, 9.197, -10.017], [0.033, 5.52, -10.676], [1.622, 6.466, -10.022], [-0.011, 3.664, -10.044], [-1.576, 6.439, -10.078], [-3.181, 3.686, -10.002], [-4.772, 6.432, -8.118], [3.185, 3.673, -8.125], [-0.011, 9.201, -8.07], [4.783, 6.431, -8.081], [1.603, 6.444, -8.067], [-3.186, 3.681, -8.059], [-1.591, 6.439, -8.102], [-0.0, 3.669, -8.084], [-0.002, 5.515, -7.467], [-1.594, 2.751, -7.452], [-6.366, 5.524, -7.466], [1.6, 2.75, -7.485], [3.19, 5.504, -7.463], [-1.608, 8.274, -7.47], [1.59, 8.283, -7.445], [-3.182, 5.523, -7.463], [-3.189, 5.526, -5.503], [-1.6, 8.282, -5.507], [-1.592, 2.759, -5.493], [-0.003, 5.522, -5.5], [1.593, 8.283, -5.49], [0.006, 0.0, -5.506], [1.598, 2.757, -5.517], [3.189, 5.514, -5.501], [-4.782, 6.444, -4.876], [3.185, 3.677, -4.874], [-3.187, 3.682, -4.873], [-1.596, 6.443, -4.873], [-0.006, 9.203, -4.876], [4.783, 6.436, -4.877], [0.007, 3.678, -4.876], [1.595, 6.436, -4.874], [-4.783, 6.443, -2.917], [3.188, 3.682, -2.917], [-3.188, 3.682, -2.917], [-1.594, 6.443, -2.917], [0.0, 9.204, -2.917], [4.783, 6.443, -2.917], [0.0, 3.682, -2.917], [1.594, 6.443, -2.917], [-3.188, 5.522, -2.277], [-1.594, 8.284, -2.277], [-1.594, 2.761, -2.277], [0.0, 5.522, -2.277], [1.594, 8.284, -2.277], [0.0, 0.0, -2.277], [1.594, 2.761, -2.277], [3.188, 5.522, -2.277], [-3.188, 5.522, -0.32], [-1.594, 8.284, -0.32], [-1.594, 2.761, -0.32], [0.0, 5.522, -0.32], [1.594, 8.284, -0.32], [0.0, 0.0, -0.32], [1.594, 2.761, -0.32], [3.188, 5.522, -0.32], [-4.783, 6.443, 0.32], [3.188, 3.682, 0.32], [-3.188, 3.682, 0.32], [-1.594, 6.443, 0.32], [0.0, 9.204, 0.32], [4.783, 6.443, 0.32], [0.0, 3.682, 0.32], [1.594, 6.443, 0.32], [-4.783, 6.443, 2.277], [3.188, 3.682, 2.277], [-3.188, 3.682, 2.277], [-1.594, 6.443, 2.277], [0.0, 9.204, 2.277], [4.783, 6.443, 2.277], [0.0, 3.682, 2.277], [1.594, 6.443, 2.277], [-3.188, 5.522, 2.917], [-1.594, 8.284, 2.917], [-1.594, 2.761, 2.917], [0.0, 5.522, 2.917], [1.594, 8.284, 2.917], [0.0, 0.0, 2.917], [1.594, 2.761, 2.917], [3.188, 5.522, 2.917], [-3.193, 5.526, 4.863], [-1.595, 8.292, 4.865], [-1.594, 2.76, 4.865], [0.003, 5.526, 4.864], [1.592, 8.287, 4.863], [-0.001, 0.003, 4.864], [1.596, 2.763, 4.863], [3.19, 5.526, 4.864], [-4.789, 6.446, 5.517], [3.185, 3.688, 5.518], [-3.19, 3.683, 5.504], [-1.596, 6.448, 5.496], [0.0, 9.21, 5.518], [4.783, 6.441, 5.523], [0.001, 3.682, 5.505], [1.598, 6.447, 5.513], [-1.597, 6.453, 7.43], [0.003, 3.679, 7.444], [-3.193, 3.682, 7.443], [-4.797, 6.449, 7.464], [1.608, 6.452, 7.459], [3.182, 3.694, 7.465], [0.005, 9.219, 7.464], [4.783, 6.432, 7.472], [-3.192, 5.527, 8.07], [-0.001, 5.528, 8.055], [-1.594, 8.291, 8.082], [-1.598, 2.76, 8.084], [1.592, 2.765, 8.118], [1.594, 8.292, 8.114], [-0.002, 0.004, 8.158], [3.19, 5.526, 8.149], [-3.184, 5.534, 9.996], [-0.008, 5.537, 9.975], [-1.592, 8.285, 10.012], [-1.6, 2.772, 10.011], [1.591, 2.768, 10.069], [1.599, 8.295, 10.062], [3.186, 5.524, 10.113], [0.006, 0.002, 10.127], [-1.592, 6.446, 10.642], [-0.011, 3.703, 10.644], [-3.186, 3.698, 10.676], [-4.762, 6.441, 10.721], [1.57, 6.444, 10.684], [3.198, 3.671, 10.717], [-0.007, 9.193, 10.728], [4.781, 6.479, 10.753], [-1.606, 6.467, 12.667], [-4.318, 6.481, 12.648], [1.176, 6.471, 12.604], [-2.907, 3.948, 12.602], [-0.318, 3.979, 12.552], [3.354, 3.311, 12.648], [-0.121, 8.777, 12.652], [4.8, 6.716, 12.692], [-4.862, 4.458, 14.261], [1.66, 4.474, 14.171], [0.362, 2.09, 14.255], [2.853, 7.533, 14.301], [4.878, 4.692, 14.29], [-1.423, 6.28, 15.396], [1.531, 6.211, 16.136], [4.929, 6.777, 15.964], [-4.134, 6.515, 15.894], [4.138, 3.245, 16.228], [1.925, 8.978, 16.616], [-0.264, 3.961, 16.138], [-0.232, 7.618, 17.413], [4.096, 8.026, 18.02], [0.695, 2.066, 17.717], [2.263, 4.278, 17.56], [6.17, 4.866, 17.418], [-2.559, 5.079, 17.527], [4.439, 4.376, 19.329], [0.821, 10.23, 19.812], [-1.147, 4.064, 19.815], [-0.408, 6.679, 19.729], [3.174, 6.648, 19.87], [1.016, 1.883, 20.203], [1.419, 4.679, 19.949], [5.405, 5.768, 21.393], [-3.207, 5.837, 19.902]]}, "structure_relaxed_in_r2scan": {"lattice_angstrom": [[6.377, 5.523, 0.0], [-6.377, 5.523, 0.0], [2.672, -0.158, 37.431]], "species": ["Ga", "Ga", "Ga", "Ga", "Ga", "Ga", "Ga", "Ga", "Ga", "Ga", "Ga", "Ga", "Ga", "Ga", "Ga", "Ga", "Ga", "Ga", "Ga", "Ga", "Ga", "Ga", "N", "N", "N", "N", "Ga", "N", "N", "N", "N", "Ga", "Ga", "Ga", "Ga", "Ga", "Ga", "Ga", "Ga", "N", "N", "N", "N", "N", "N", "N", "N", "Ga", "Ga", "Ga", "Ga", "Ga", "Ga", "Ga", "Ga", "N", "N", "N", "N", "N", "N", "N", "N", "Ga", "Ga", "Ga", "Ga", "Ga", "Ga", "Ga", "Ga", "N", "N", "N", "N", "N", "N", "N", "N", "Ga", "Ga", "Ga", "Ga", "Ga", "Ga", "Ga", "Ga", "N", "N", "N", "N", "N", "N", "N", "N", "Ga", "Ga", "Ga", "Ga", "Ga", "Ga", "Ga", "Ga", "N", "N", "N", "N", "N", "N", "N", "N", "Ga", "Ga", "Ga", "Ga", "Ga", "Ga", "Ga", "Ga", "N", "N", "N", "N", "N", "N", "N", "N", "Ga", "Ga", "Ga", "Ga", "Ga", "Ga", "Ga", "Ga", "N", "N", "N", "N", "N", "N", "N", "N", "Ga", "Ga", "Ga", "Ga", "Ga", "Ga", "Ga", "Ga", "N", "N", "N", "N", "N", "N", "N", "N", "Ga", "Ga", "Ga", "Ga", "Ga", "Ga", "Ga", "Ga", "Ga", "Ga", "Ga", "Ga", "Ga", "Ga", "Ga", "Ga", "Ga", "Ga", "Ga", "Ga", "Ga", "Ga", "Ga", "Ga", "Ga", "Ga", "Ga", "Ga", "Ga", "Ga", "Ga", "Ga", "Ga", "Ga", "Ga"], "cartesian_positions_angstrom": [[-1.258, 8.199, -16.182], [1.086, 2.68, -16.138], [3.015, 8.411, -15.065], [3.457, 5.431, -13.336], [-4.969, 5.226, -15.098], [-0.797, 4.208, -14.912], [-3.266, 7.334, -14.648], [0.511, 7.098, -14.758], [-1.717, 2.358, -13.124], [-0.232, 11.145, -13.22], [0.723, 5.295, -13.051], [-1.476, 8.653, -13.333], [1.0, 2.674, -13.35], [-2.827, 5.209, -13.266], [1.321, 8.829, -13.06], [3.186, 5.543, -10.738], [-0.006, 11.036, -10.73], [-3.164, 5.496, -10.736], [1.558, 2.756, -10.731], [-1.584, 8.286, -10.766], [1.589, 8.31, -10.664], [-1.615, 2.758, -10.694], [4.779, 6.432, -10.026], [-4.764, 6.434, -10.093], [3.167, 3.674, -10.117], [-0.024, 9.209, -10.019], [0.018, 5.524, -10.72], [1.61, 6.462, -10.036], [-0.013, 3.676, -10.035], [-1.584, 6.45, -10.084], [-3.189, 3.688, -10.006], [-4.777, 6.44, -8.118], [3.181, 3.678, -8.133], [-0.011, 9.207, -8.085], [4.781, 6.438, -8.09], [1.6, 6.447, -8.09], [-3.189, 3.684, -8.072], [-1.592, 6.448, -8.118], [-0.006, 3.678, -8.091], [-0.002, 5.525, -7.464], [-1.596, 2.757, -7.444], [-6.369, 5.528, -7.457], [1.595, 2.757, -7.473], [3.187, 5.509, -7.461], [-1.609, 8.284, -7.467], [1.588, 8.286, -7.445], [-3.184, 5.532, -7.461], [-3.188, 5.527, -5.509], [-1.6, 8.284, -5.513], [-1.595, 2.759, -5.5], [-0.002, 5.524, -5.511], [1.592, 8.284, -5.5], [0.003, 0.002, -5.507], [1.595, 2.76, -5.516], [3.187, 5.516, -5.509], [-4.782, 6.445, -4.868], [3.186, 3.678, -4.868], [-3.19, 3.685, -4.867], [-1.594, 6.445, -4.868], [-0.005, 9.204, -4.869], [4.781, 6.439, -4.867], [0.002, 3.682, -4.87], [1.594, 6.44, -4.868], [-4.783, 6.443, -2.917], [3.188, 3.682, -2.917], [-3.188, 3.682, -2.917], [-1.594, 6.443, -2.917], [0.0, 9.204, -2.917], [4.783, 6.443, -2.917], [0.0, 3.682, -2.917], [1.594, 6.443, -2.917], [-3.188, 5.522, -2.277], [-1.594, 8.284, -2.277], [-1.594, 2.761, -2.277], [0.0, 5.522, -2.277], [1.594, 8.284, -2.277], [0.0, 0.0, -2.277], [1.594, 2.761, -2.277], [3.188, 5.522, -2.277], [-3.188, 5.522, -0.32], [-1.594, 8.284, -0.32], [-1.594, 2.761, -0.32], [0.0, 5.522, -0.32], [1.594, 8.284, -0.32], [0.0, 0.0, -0.32], [1.594, 2.761, -0.32], [3.188, 5.522, -0.32], [-4.783, 6.443, 0.32], [3.188, 3.682, 0.32], [-3.188, 3.682, 0.32], [-1.594, 6.443, 0.32], [0.0, 9.204, 0.32], [4.783, 6.443, 0.32], [0.0, 3.682, 0.32], [1.594, 6.443, 0.32], [-4.783, 6.443, 2.277], [3.188, 3.682, 2.277], [-3.188, 3.682, 2.277], [-1.594, 6.443, 2.277], [0.0, 9.204, 2.277], [4.783, 6.443, 2.277], [0.0, 3.682, 2.277], [1.594, 6.443, 2.277], [-3.188, 5.522, 2.917], [-1.594, 8.284, 2.917], [-1.594, 2.761, 2.917], [0.0, 5.522, 2.917], [1.594, 8.284, 2.917], [0.0, 0.0, 2.917], [1.594, 2.761, 2.917], [3.188, 5.522, 2.917], [-3.202, 5.516, 4.867], [-1.604, 8.285, 4.871], [-1.603, 2.748, 4.869], [-0.005, 5.516, 4.868], [1.584, 8.277, 4.867], [-0.011, -0.006, 4.868], [1.586, 2.755, 4.866], [3.18, 5.517, 4.868], [-4.799, 6.438, 5.511], [3.173, 3.68, 5.515], [-3.198, 3.672, 5.499], [-1.605, 6.438, 5.488], [-0.006, 9.202, 5.515], [4.773, 6.43, 5.523], [-0.01, 3.671, 5.5], [1.59, 6.437, 5.512], [-1.614, 6.433, 7.429], [-0.012, 3.659, 7.446], [-3.211, 3.66, 7.445], [-4.817, 6.434, 7.464], [1.59, 6.432, 7.466], [3.159, 3.682, 7.47], [-0.011, 9.203, 7.47], [4.764, 6.416, 7.482], [-3.213, 5.507, 8.048], [-0.018, 5.505, 8.049], [-1.617, 8.275, 8.059], [-1.612, 2.745, 8.084], [1.575, 2.747, 8.12], [1.576, 8.271, 8.11], [-0.02, -0.011, 8.154], [3.171, 5.513, 8.157], [-3.216, 5.501, 9.98], [-0.038, 5.494, 9.98], [-1.632, 8.256, 9.991], [-1.614, 2.752, 10.023], [1.563, 2.742, 10.088], [1.571, 8.266, 10.073], [3.154, 5.505, 10.143], [-0.021, -0.024, 10.14], [-1.628, 6.415, 10.584], [-0.03, 3.672, 10.683], [-3.205, 3.672, 10.66], [-4.78, 6.41, 10.719], [1.526, 6.416, 10.697], [3.172, 3.648, 10.716], [-0.048, 9.159, 10.691], [4.76, 6.461, 10.764], [-1.648, 6.406, 12.614], [-4.312, 6.426, 12.65], [1.041, 6.4, 12.607], [-2.93, 3.919, 12.601], [-0.321, 3.907, 12.644], [3.33, 3.324, 12.666], [-0.231, 8.731, 12.608], [4.79, 6.737, 12.702], [-4.968, 4.35, 14.147], [1.704, 4.506, 14.311], [0.486, 1.904, 14.318], [2.746, 7.389, 14.144], [4.87, 4.775, 14.282], [-1.748, 6.384, 15.319], [2.323, 6.253, 16.385], [5.812, 6.689, 16.501], [-4.14, 7.267, 16.501], [4.42, 3.395, 16.304], [2.042, 8.916, 16.413], [-0.057, 4.77, 16.47], [-0.024, 7.399, 17.286], [4.224, 8.046, 18.002], [0.651, 3.01, 18.264], [2.828, 4.474, 18.055], [6.522, 4.602, 17.678], [-2.676, 5.137, 17.454], [4.77, 4.234, 19.692], [1.014, 10.191, 20.058], [-1.196, 3.969, 20.031], [-0.522, 7.014, 19.775], [3.468, 6.695, 20.043], [1.106, 1.818, 20.484], [1.245, 5.035, 20.183], [5.554, 5.674, 21.69], [-3.064, 5.85, 19.904]]}}, {"contact_face": "(130)", "contact_strains_percent": [-5.2, -6.8], "area_angstrom2": 61.6, "formula": "Ga108N63", "electron_barrier_eV": 1.09, "hole_barrier_eV": 2.06, "interface_energy_J_per_m2": 0.83, "rough_electron_barrier_at_the_opposite_face_eV": 1.22, "k_mesh": [4, 4, 1], "largest_force_eV_per_angstrom": 0.093, "relaxation_settled": true, "thickest_mixed_layer_angstrom": 0.0, "contact_atoms": 46, "contact_atoms_over_3.6_angstrom_from_the_semiconductors": 31, "structure_from_the_learned_potential": {"lattice_angstrom": [[6.377, 5.523, 0.0], [-7.971, 2.761, 0.0], [-1.974, -1.691, 37.684]], "species": ["Ga", "Ga", "Ga", "Ga", "Ga", "Ga", "Ga", "Ga", "Ga", "Ga", "Ga", "Ga", "Ga", "Ga", "Ga", "Ga", "N", "N", "N", "N", "N", "N", "N", "Ga", "Ga", "Ga", "Ga", "Ga", "Ga", "Ga", "N", "N", "N", "N", "N", "N", "N", "Ga", "Ga", "Ga", "Ga", "Ga", "Ga", "Ga", "N", "N", "N", "N", "N", "N", "N", "Ga", "Ga", "Ga", "Ga", "Ga", "Ga", "Ga", "N", "N", "N", "N", "N", "N", "N", "Ga", "Ga", "Ga", "Ga", "Ga", "Ga", "Ga", "N", "N", "N", "N", "N", "N", "N", "Ga", "Ga", "Ga", "Ga", "Ga", "Ga", "Ga", "N", "N", "N", "N", "N", "N", "N", "Ga", "Ga", "Ga", "Ga", "Ga", "Ga", "Ga", "N", "N", "N", "N", "N", "N", "N", "Ga", "Ga", "Ga", "Ga", "Ga", "Ga", "Ga", "N", "N", "N", "N", "N", "N", "N", "Ga", "Ga", "Ga", "Ga", "Ga", "Ga", "Ga", "N", "N", "N", "N", "N", "N", "N", "Ga", "Ga", "Ga", "Ga", "Ga", "Ga", "Ga", "Ga", "Ga", "Ga", "Ga", "Ga", "Ga", "Ga", "Ga", "Ga", "Ga", "Ga", "Ga", "Ga", "Ga", "Ga", "Ga", "Ga", "Ga", "Ga", "Ga", "Ga", "Ga", "Ga", "Ga", "Ga", "Ga", "Ga", "Ga", "Ga"], "cartesian_positions_angstrom": [[-4.507, 0.923, -14.862], [0.007, 0.011, -13.342], [0.564, 4.043, -14.652], [-3.06, 5.937, -13.254], [-1.441, 2.348, -13.275], [1.435, 2.266, -13.106], [3.675, 5.553, -13.146], [-5.149, 2.735, -13.207], [-0.28, 5.981, -13.181], [-1.585, 2.765, -10.749], [-0.002, 5.52, -10.722], [3.187, 5.51, -10.699], [1.612, 2.74, -10.686], [-3.195, 5.527, -10.729], [-4.782, 2.749, -10.722], [0.003, 0.005, -10.652], [0.006, 3.682, -10.075], [1.598, 6.432, -10.059], [3.192, 3.672, -10.042], [-3.182, 3.682, -10.094], [-1.602, 6.441, -10.049], [-1.591, 0.929, -10.05], [-6.371, 3.659, -10.019], [0.001, 3.682, -8.102], [1.596, 6.439, -8.094], [3.19, 3.678, -8.084], [-3.185, 3.68, -8.114], [-1.595, 0.925, -8.086], [-1.597, 6.439, -8.085], [-6.373, 3.674, -8.069], [6.372, 5.518, -7.461], [-0.0, 5.52, -7.468], [3.19, 5.52, -7.464], [-4.772, 2.757, -7.465], [1.59, 2.76, -7.462], [-3.189, 5.514, -7.467], [-1.594, 2.766, -7.471], [-4.777, 2.76, -5.505], [-3.187, 5.52, -5.505], [-1.595, 2.765, -5.508], [0.0, 5.521, -5.506], [-0.0, -0.0, -5.5], [1.594, 2.763, -5.502], [3.189, 5.523, -5.502], [-6.374, 3.68, -4.877], [3.19, 3.68, -4.875], [-3.188, 3.681, -4.873], [-1.594, 6.442, -4.876], [-1.595, 0.923, -4.876], [-0.001, 3.681, -4.875], [1.593, 6.441, -4.876], [-6.377, 3.682, -2.917], [3.188, 3.682, -2.917], [-3.188, 3.682, -2.917], [-1.594, 6.443, -2.917], [-1.594, 0.92, -2.917], [0.0, 3.682, -2.917], [1.594, 6.443, -2.917], [-4.783, 2.761, -2.277], [-3.188, 5.522, -2.277], [-1.594, 2.761, -2.277], [0.0, 5.522, -2.277], [0.0, 0.0, -2.277], [1.594, 2.761, -2.277], [3.188, 5.522, -2.277], [-4.783, 2.761, -0.32], [-3.188, 5.522, -0.32], [-1.594, 2.761, -0.32], [0.0, 5.522, -0.32], [0.0, 0.0, -0.32], [1.594, 2.761, -0.32], [3.188, 5.522, -0.32], [-6.377, 3.682, 0.32], [3.188, 3.682, 0.32], [-3.188, 3.682, 0.32], [-1.594, 6.443, 0.32], [-1.594, 0.92, 0.32], [0.0, 3.682, 0.32], [1.594, 6.443, 0.32], [-6.377, 3.682, 2.277], [3.188, 3.682, 2.277], [-3.188, 3.682, 2.277], [-1.594, 6.443, 2.277], [-1.594, 0.92, 2.277], [0.0, 3.682, 2.277], [1.594, 6.443, 2.277], [-4.783, 2.761, 2.917], [-3.188, 5.522, 2.917], [-1.594, 2.761, 2.917], [0.0, 5.522, 2.917], [0.0, 0.0, 2.917], [1.594, 2.761, 2.917], [3.188, 5.522, 2.917], [-4.784, 2.764, 4.866], [-3.188, 5.528, 4.865], [-1.593, 2.762, 4.864], [0.001, 5.525, 4.866], [0.0, 0.004, 4.864], [1.596, 2.763, 4.864], [3.19, 5.521, 4.864], [-6.38, 3.686, 5.514], [3.187, 3.681, 5.519], [-3.188, 3.686, 5.502], [-1.594, 6.448, 5.511], [-1.596, 0.92, 5.511], [0.001, 3.681, 5.508], [1.599, 6.443, 5.506], [0.005, 3.681, 7.453], [-3.185, 3.692, 7.442], [1.605, 6.438, 7.45], [-1.593, 6.456, 7.458], [-6.388, 3.692, 7.462], [-1.597, 0.914, 7.458], [3.184, 3.68, 7.47], [0.003, 5.526, 8.082], [-1.596, 2.76, 8.083], [-3.184, 5.528, 8.103], [-4.782, 2.765, 8.064], [1.588, 2.766, 8.135], [-0.006, 0.008, 8.121], [3.193, 5.515, 8.126], [0.011, 5.534, 10.016], [-1.601, 2.765, 10.016], [-3.171, 5.531, 10.048], [-4.781, 2.764, 9.99], [1.575, 2.763, 10.099], [-0.009, 0.018, 10.079], [3.197, 5.506, 10.084], [-1.579, 6.461, 10.686], [-3.19, 3.682, 10.652], [-0.031, 3.703, 10.697], [3.194, 3.658, 10.735], [-6.367, 3.67, 10.694], [1.603, 6.448, 10.655], [-1.601, 0.944, 10.726], [-1.255, 6.38, 12.639], [-3.388, 3.657, 12.632], [-0.475, 3.926, 12.616], [3.288, 3.274, 12.672], [1.644, 6.692, 12.614], [-6.126, 3.401, 12.641], [-1.837, 1.22, 12.683], [4.99, 4.64, 14.17], [0.504, 2.111, 14.103], [-2.596, 3.381, 15.126], [1.625, 4.649, 14.128], [-1.884, 5.715, 16.022], [-1.242, 1.204, 15.849], [-4.987, 3.139, 16.126], [3.329, 4.48, 16.145], [0.738, 6.128, 16.064], [1.46, 2.52, 16.494], [-2.842, 3.897, 17.928], [-1.248, 7.948, 17.457], [2.986, 6.818, 17.476], [-3.5, 6.483, 18.297], [0.262, 4.408, 17.939], [-5.524, 3.626, 18.688], [-0.863, 2.127, 18.416], [-1.658, 7.258, 20.082], [2.532, 5.483, 19.561], [-2.84, 4.766, 20.379], [2.142, 3.001, 19.977], [-5.343, 1.927, 20.547], [-0.698, 1.316, 20.814], [-0.21, 5.067, 20.353], [4.041, 3.938, 21.797], [-3.87, 3.417, 22.308], [1.352, 2.568, 22.353], [3.147, 6.407, 21.886], [-0.344, 8.263, 22.573]]}, "structure_relaxed_in_r2scan": {"lattice_angstrom": [[6.377, 5.523, 0.0], [-7.971, 2.761, 0.0], [-1.577, -1.413, 37.757]], "species": ["Ga", "Ga", "Ga", "Ga", "Ga", "Ga", "Ga", "Ga", "Ga", "Ga", "Ga", "Ga", "Ga", "Ga", "Ga", "Ga", "N", "N", "N", "N", "N", "N", "N", "Ga", "Ga", "Ga", "Ga", "Ga", "Ga", "Ga", "N", "N", "N", "N", "N", "N", "N", "Ga", "Ga", "Ga", "Ga", "Ga", "Ga", "Ga", "N", "N", "N", "N", "N", "N", "N", "Ga", "Ga", "Ga", "Ga", "Ga", "Ga", "Ga", "N", "N", "N", "N", "N", "N", "N", "Ga", "Ga", "Ga", "Ga", "Ga", "Ga", "Ga", "N", "N", "N", "N", "N", "N", "N", "Ga", "Ga", "Ga", "Ga", "Ga", "Ga", "Ga", "N", "N", "N", "N", "N", "N", "N", "Ga", "Ga", "Ga", "Ga", "Ga", "Ga", "Ga", "N", "N", "N", "N", "N", "N", "N", "Ga", "Ga", "Ga", "Ga", "Ga", "Ga", "Ga", "N", "N", "N", "N", "N", "N", "N", "Ga", "Ga", "Ga", "Ga", "Ga", "Ga", "Ga", "N", "N", "N", "N", "N", "N", "N", "Ga", "Ga", "Ga", "Ga", "Ga", "Ga", "Ga", "Ga", "Ga", "Ga", "Ga", "Ga", "Ga", "Ga", "Ga", "Ga", "Ga", "Ga", "Ga", "Ga", "Ga", "Ga", "Ga", "Ga", "Ga", "Ga", "Ga", "Ga", "Ga", "Ga", "Ga", "Ga", "Ga", "Ga", "Ga", "Ga"], "cartesian_positions_angstrom": [[-4.712, 0.672, -14.893], [0.015, -0.015, -13.34], [0.195, 3.892, -14.876], [-3.039, 5.946, -13.208], [-1.18, 2.47, -13.12], [1.546, 2.326, -13.192], [3.605, 5.616, -13.194], [-5.184, 2.62, -13.214], [-0.295, 5.87, -13.178], [-1.577, 2.772, -10.704], [0.006, 5.523, -10.726], [3.2, 5.537, -10.717], [1.617, 2.761, -10.724], [-3.19, 5.533, -10.754], [-4.783, 2.759, -10.738], [0.005, 0.008, -10.666], [0.022, 3.692, -10.048], [1.604, 6.444, -10.057], [3.195, 3.692, -10.056], [-3.186, 3.688, -10.086], [-1.592, 6.448, -10.047], [-1.585, 0.929, -10.03], [-6.369, 3.681, -10.036], [0.011, 3.688, -8.098], [1.6, 6.445, -8.104], [3.193, 3.685, -8.104], [-3.186, 3.687, -8.118], [-1.59, 0.923, -8.082], [-1.591, 6.445, -8.095], [-6.372, 3.683, -8.088], [6.382, 5.523, -7.452], [0.006, 5.528, -7.46], [3.191, 5.524, -7.458], [-4.774, 2.764, -7.465], [1.601, 2.764, -7.458], [-3.186, 5.522, -7.466], [-1.591, 2.77, -7.467], [-4.777, 2.762, -5.51], [-3.187, 5.522, -5.511], [-1.593, 2.766, -5.51], [0.002, 5.525, -5.507], [0.002, 0.001, -5.502], [1.598, 2.763, -5.506], [3.19, 5.523, -5.506], [-6.373, 3.682, -4.87], [3.191, 3.683, -4.869], [-3.186, 3.684, -4.87], [-1.593, 6.443, -4.869], [-1.593, 0.924, -4.871], [0.002, 3.683, -4.87], [1.596, 6.445, -4.87], [-6.377, 3.682, -2.917], [3.188, 3.682, -2.917], [-3.188, 3.682, -2.917], [-1.594, 6.443, -2.917], [-1.594, 0.92, -2.917], [0.0, 3.682, -2.917], [1.594, 6.443, -2.917], [-4.783, 2.761, -2.277], [-3.188, 5.522, -2.277], [-1.594, 2.761, -2.277], [0.0, 5.522, -2.277], [0.0, 0.0, -2.277], [1.594, 2.761, -2.277], [3.188, 5.522, -2.277], [-4.783, 2.761, -0.32], [-3.188, 5.522, -0.32], [-1.594, 2.761, -0.32], [0.0, 5.522, -0.32], [0.0, 0.0, -0.32], [1.594, 2.761, -0.32], [3.188, 5.522, -0.32], [-6.377, 3.682, 0.32], [3.188, 3.682, 0.32], [-3.188, 3.682, 0.32], [-1.594, 6.443, 0.32], [-1.594, 0.92, 0.32], [0.0, 3.682, 0.32], [1.594, 6.443, 0.32], [-6.377, 3.682, 2.277], [3.188, 3.682, 2.277], [-3.188, 3.682, 2.277], [-1.594, 6.443, 2.277], [-1.594, 0.92, 2.277], [0.0, 3.682, 2.277], [1.594, 6.443, 2.277], [-4.783, 2.761, 2.917], [-3.188, 5.522, 2.917], [-1.594, 2.761, 2.917], [0.0, 5.522, 2.917], [0.0, 0.0, 2.917], [1.594, 2.761, 2.917], [3.188, 5.522, 2.917], [-4.784, 2.76, 4.871], [-3.188, 5.525, 4.868], [-1.593, 2.757, 4.869], [0.0, 5.521, 4.869], [-0.001, -0.001, 4.868], [1.596, 2.76, 4.867], [3.189, 5.517, 4.868], [-6.381, 3.683, 5.508], [3.187, 3.678, 5.517], [-3.187, 3.684, 5.495], [-1.594, 6.444, 5.507], [-1.596, 0.915, 5.508], [0.003, 3.679, 5.503], [1.598, 6.438, 5.503], [0.008, 3.678, 7.453], [-3.185, 3.689, 7.441], [1.605, 6.43, 7.454], [-1.593, 6.449, 7.461], [-6.389, 3.686, 7.462], [-1.597, 0.905, 7.462], [3.184, 3.674, 7.475], [0.002, 5.521, 8.08], [-1.594, 2.757, 8.064], [-3.184, 5.524, 8.1], [-4.781, 2.76, 8.049], [1.589, 2.758, 8.129], [-0.003, 0.0, 8.117], [3.193, 5.508, 8.125], [0.012, 5.524, 10.027], [-1.599, 2.762, 9.998], [-3.17, 5.52, 10.056], [-4.778, 2.757, 9.978], [1.572, 2.747, 10.104], [-0.004, -0.0, 10.088], [3.194, 5.492, 10.097], [-1.577, 6.444, 10.696], [-3.189, 3.672, 10.632], [-0.03, 3.693, 10.693], [3.188, 3.64, 10.742], [-6.361, 3.654, 10.684], [1.605, 6.445, 10.644], [-1.598, 0.942, 10.703], [-1.245, 6.363, 12.672], [-3.34, 3.592, 12.626], [-0.508, 3.876, 12.618], [3.292, 3.202, 12.668], [1.659, 6.736, 12.604], [-6.122, 3.364, 12.637], [-1.8, 1.292, 12.639], [4.851, 4.708, 14.028], [0.607, 2.113, 14.139], [-2.799, 3.551, 15.182], [1.63, 4.736, 14.116], [-2.024, 5.904, 15.939], [-1.44, 1.391, 15.696], [-5.119, 3.113, 16.152], [3.399, 4.726, 16.184], [0.692, 6.056, 16.209], [1.574, 2.724, 16.483], [-2.711, 3.86, 17.948], [-1.272, 7.979, 17.373], [2.801, 6.804, 17.794], [-3.62, 6.402, 18.348], [0.017, 4.265, 17.947], [-5.459, 3.91, 18.68], [-0.92, 1.865, 18.355], [-1.337, 7.282, 19.932], [3.009, 5.324, 19.981], [-2.612, 4.769, 20.405], [1.638, 2.961, 20.182], [-5.01, 1.963, 20.263], [-0.975, 1.203, 20.776], [0.056, 5.084, 20.382], [4.583, 4.122, 21.887], [-3.876, 3.474, 22.29], [1.508, 2.39, 22.681], [2.456, 6.096, 22.445], [-0.182, 8.103, 22.429]]}}], "notes_on_the_results": {"notes": ["in cells 3 and 4 the thin contact has sheared, changed its structure or lost its order, as most atoms in its middle have left its crystal's sites, and the interface energy includes what that gained"]}, "run_times": ["structure search with the learned potential PET-MAD, 4 runs (170 to 194 atoms): 504 to 788 s each on 16 vCPUs (AMD EPYC, Intel Xeon).", "r²SCAN relaxation in our DFT code, 4 runs (170 to 194 atoms): 226 to 810 s each on 16 vCPUs (AMD EPYC, Intel Xeon).", "r²SCAN single point in our DFT code (170 atoms): 1,151 s on 16 vCPUs (AMD EPYC).", "r²SCAN single point in our DFT code, 2 runs (171 to 176 atoms): 193 to 205 s each on 16 vCPUs (AMD EPYC).", "r²SCAN single point in our DFT code (194 atoms): 121 s on 60 vCPUs (AMD EPYC)."]}